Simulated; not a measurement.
{"film": "amorphous As₂Se₃", "guest": "V", "charge": "0", "method": "Plane-wave PAW DFT in our DFT code, at Γ, in fixed periodic cells with one added atom of the guest. Many starts were proposed by a learned potential, and r²SCAN found every structure here, with a cutoff of 330 eV, coarse grids and a held total spin. Energies are single points at those structures, with a free spin and the program's search for lower electronic states, in r²SCAN, r²SCAN+rVV10 and PBEsol at 570 eV, and in HSE06 and DD-PBE0 at 510 eV. (The cutoffs are smooth, and the program's warnings quote their upper ends, 10% higher.) Another method may prefer another site, spin or path than r²SCAN's. DD-PBE0 is PBE0 with 1/ε∞ of exact exchange, here 0.13. A full shell with a wide gap was tested for a magnetic state only in r²SCAN. There is no spin–orbit coupling, and no thermal or zero-point term. A cell's highest filled and lowest empty Kohn–Sham levels are given where they lie at the guest, shifted for its images, which can put them outside the gap.", "cells": "The film is modelled by 6 periodic cells, with no surface, which were chosen from 10 for a low energy and a wide gap. First a learned NEP potential quenched them from the melt at a median rate of about 0.5 K/ps under 0.3 GPa, and the learned PET-MAD-S 1.6 annealed those. r²SCAN, in an earlier build of our DFT code, then aged each by keeping whichever of over 100 local disturbances lowered it, and r²SCAN+rVV10 relaxed it to zero stress. This record uses 2 of them.", "check_against_measurements": "This film and charge haven't been checked. In the method's main check, which it missed, singly charged ions' barriers in SiO₂ and As₂Se₃ were about a quarter too low. Six looser comparisons were from 56% too low to 31% too high, and four disputed or doubtful measurements were missed by factors of 2 to 9.", "known_errors": "Cells' barriers scatter by a median 21% of their mean. A missed chain leaves a barrier too high, and a missed site too low. Searched twice as hard from another seed, 11 barriers under 2.8 eV moved by a mean of 7% (37% at worst). Higher ones are usually too high: 11 moved by a mean of 12% (39% at worst), mostly downwards. The RPA, at r²SCAN's structures, differed from 113 full shells' barriers by a mean of 4%, and VASP's r²SCAN from 14 barriers by 1%. In cells four times as large, 9 barriers at charge +1 moved by a mean of 1.4%, and 3 other saddles weren't found again. Real films have rarer and deeper traps, and other defects, than a few small cells do.", "film_alone": {"atoms_in_a_cell": {"As": 42, "Se": 63}, "density_g_per_cm3": 4.47, "r²SCAN_permittivity_at_Γ_as_a_median_of_three_cells": {"static": 10.57, "optical": 7.47}, "gap_at_Γ_eV": {"r²SCAN": 1.52, "r²SCAN+rVV10": 1.5, "PBEsol": 1.23, "HSE06": 2.0, "DD-PBE0": 2.0}, "flaws_summed_over_these_cells": {"As with 4 bonds": 1, "Se with 3 bonds": 2, "Se with 1 bonds": 1}}, "definitions": "A cell's barrier is the highest top on the lowest chain of hops found that takes the guest from its lowest site to a site at least 10 Å away, and counts from the lowest site. The search, in r²SCAN, pulled the guest from the low sites in many directions, ran elastic bands between some of them, converged the saddles that mattered, and relaxed to both sides of each. The other methods were run only at the first site and r²SCAN's one or two highest tops, so they can miss their own highest. It's that atom's own barrier, with no field and no other defect. The charge is the whole cell's, and the barrier has no correction for its images. The film's strain energy is that of its atoms as they stand, with the guest taken away, over the untouched film. Its lasting change compares the last site with the first, each emptied and relaxed. Two of the film's atoms count as bonded up to 0.33 Å over their covalent radii's sum, unless both are Si, Ge, B or P and they share two or more N, O or C neighbours. A bond is listed as broken or made only if their distance also changes by over 0.5 Å, and a metal's contacts with metals, Si or Ge aren't listed.", "this_charge's_mean_energy_over_the_stablest_at_mid-gap_eV": {"r²SCAN": 0.0, "HSE06": 0.0}, "mean_barrier_eV": {"PBEsol": 1.72, "HSE06": 1.86, "DD-PBE0": 1.78}, "methods_spread_percent_of_r²SCAN's": 8, "methods_agree_on_the_cells'_order": true, "rates": {"about": "log₁₀ of the rate a second of such a move, from each method's mean barrier, with an assumed prefactor of 10¹³ a second, no field, and the film and the charge unchanged. An error of 0.2 eV is 1.5 powers of ten at 400 °C.", "100 °C": {"r²SCAN": -11.4, "r²SCAN+rVV10": -11.4, "PBEsol": -10.2, "HSE06": -12.1, "DD-PBE0": -11.0, "r²SCAN's_slowest_and_fastest_cells": [-16.0, -7.0]}, "400 °C": {"r²SCAN": -0.6, "r²SCAN+rVV10": -0.6, "PBEsol": 0.1, "HSE06": -0.9, "DD-PBE0": -0.3, "r²SCAN's_slowest_and_fastest_cells": [-3.1, 1.9]}}, "by_cell": {"cell 1": {"search": "7 paths that a learned potential proposed, 124 pulls (37 of them drawing together atoms of the film that had lost a bond) and 13 bands met 153 sites and 23 converged saddles, in 10,757 force calls, of which the last 4,348 gained little or nothing.", "barrier_eV": {"r²SCAN+rVV10": 2.13, "PBEsol": 2.03, "HSE06": 2.25, "DD-PBE0": 2.17}, "r²SCAN": {"lowest_site": {"film's_bonds_changed": {"broken": {"Se–Se": 1}}, "neighbours_Å": "Se 2.50, Se 2.56, Se 2.57, Se 2.59, Se 2.64", "guest's_Bader_charge_e": 1.26, "cell's_moment_μB": 3.0, "guest's_Hirshfeld_moment_μB": 2.47, "highest_filled_level": {"over_the_film's_valence_edge_eV": 0.52, "share_on_the_guest": 0.48}, "film's_strain_energy_eV": 2.1, "atoms_within_3.6_Å_of_the_guest_xyz": "Se -0.25 -2.33 -0.87; Se -2.40 0.75 -0.48; Se 1.29 1.72 -1.41; Se -0.26 1.86 1.77; Se 2.05 -0.97 1.35; Se -1.63 -1.93 2.42"}, "highest_top": {"distance_from_the_lowest_site_Å": 10.5, "film's_bonds_changed_since_then": {"broken": {"As–Se": 5}, "made": {"As–Se": 3}}, "neighbours_Å": "Se 2.54, Se 2.58, Se 2.59, Se 2.60, As 2.69, Se 3.21", "guest's_Bader_charge_e": 1.23, "cell's_moment_μB": 3.0, "guest's_Hirshfeld_moment_μB": 2.47, "highest_filled_level": {"over_the_film's_valence_edge_eV": 0.52, "share_on_the_guest": 0.41}, "film's_strain_energy_eV": 3.57, "atoms_within_3.6_Å_of_the_guest_xyz": "Se 0.53 1.56 1.93; Se 1.96 0.80 -1.46; Se -1.11 -1.54 -1.76; Se -0.64 -1.73 1.83; As -1.69 1.91 -0.87; Se 2.44 -2.09 0.07; As 0.29 -3.31 0.33"}, "hops": [{"top_eV": 1.17, "neighbours_at_the_top_Å": "Se 2.43, Se 2.50, Se 2.66, Se 2.72, As 3.02", "next_site_eV": 0.71, "neighbours_there_Å": "Se 2.49, Se 2.49, Se 2.62, Se 2.62, As 2.77, Se 2.79, As 2.92", "guest_moves_Å": 2.5, "film's_largest_move_Å": 0.9, "lesser_sites_passed": 1}, {"top_eV": 1.84, "neighbours_at_the_top_Å": "Se 2.60, Se 2.64, Se 2.66, Se 2.78, As 2.80, As 2.90, Se 3.31", "next_site_eV": 0.73, "neighbours_there_Å": "Se 2.47, Se 2.58, Se 2.62, Se 2.62, Se 2.68, As 2.79", "guest_moves_Å": 3.9, "film's_largest_move_Å": 1.0, "lesser_sites_passed": 3}, {"top_eV": 1.07, "neighbours_at_the_top_Å": "Se 2.56, Se 2.56, Se 2.60, Se 2.61, As 3.10", "next_site_eV": 0.75, "neighbours_there_Å": "Se 2.58, Se 2.60, Se 2.62, Se 2.67, Se 2.71, Se 3.00", "guest_moves_Å": 1.7, "film's_largest_move_Å": 1.3, "lesser_sites_passed": 1}, {"top_eV": 1.03, "neighbours_at_the_top_Å": "Se 2.57, Se 2.61, Se 2.62, Se 2.67, Se 2.83, Se 3.30", "next_site_eV": 0.6, "neighbours_there_Å": "Se 2.55, Se 2.64, Se 2.65, Se 2.69, Se 2.71, Se 2.78", "guest_moves_Å": 1.1, "film's_largest_move_Å": 1.0}, {"top_eV": 1.53, "neighbours_at_the_top_Å": "Se 2.48, Se 2.53, Se 2.58, Se 2.59", "next_site_eV": 1.21, "neighbours_there_Å": "Se 2.51, Se 2.55, Se 2.60, Se 2.60, Se 2.63", "guest_moves_Å": 2.5, "film's_largest_move_Å": 1.3, "lesser_sites_passed": 3}, {"neighbours_at_the_top_Å": "Se 2.54, Se 2.58, Se 2.59, Se 2.60, As 2.69, Se 3.21", "next_site_eV": 1.54, "neighbours_there_Å": "Se 2.52, Se 2.56, As 2.58, Se 2.59, Se 2.74, Se 2.76", "guest_moves_Å": 3.1, "film's_largest_move_Å": 1.1, "lesser_sites_passed": 1}], "film's_bonds_changed_at_the_end": {"broken": {"As–Se": 4}, "made": {"As–Se": 4}}, "lasting_change_in_the_film_eV": 0.0}}, "cell 2": {"search": "202 pulls and 14 bands met 184 sites and 31 converged saddles, in 12,044 force calls, of which the last 4,535 gained little or nothing.", "barrier_eV": {"r²SCAN": 1.48, "r²SCAN+rVV10": 1.48, "PBEsol": 1.41, "HSE06": 1.48, "DD-PBE0": 1.38}, "r²SCAN": {"lowest_site": {"film's_bonds_changed": {"broken": {"As–Se": 1, "Se–Se": 1}, "made": {"As–Se": 1}}, "neighbours_Å": "Se 2.52, Se 2.59, Se 2.63, Se 2.66, As 2.67, Se 2.70", "guest's_Bader_charge_e": 1.24, "cell's_moment_μB": 3.0, "guest's_Hirshfeld_moment_μB": 2.47, "highest_filled_level": {"over_the_film's_valence_edge_eV": 0.66, "share_on_the_guest": 0.53}, "film's_strain_energy_eV": 2.02, "atoms_within_3.6_Å_of_the_guest_xyz": "Se 0.36 2.47 -0.34; Se 0.07 -0.85 -2.45; Se -0.26 -2.52 0.71; Se -2.61 0.17 0.50; As 2.62 -0.31 -0.44; Se 0.34 0.42 2.65"}, "highest_top": {"distance_from_the_lowest_site_Å": 6.3, "film's_bonds_changed_since_then": {"broken": {"As–Se": 3}, "made": {"As–Se": 3}}, "neighbours_Å": "Se 2.50, Se 2.51, Se 2.54, Se 2.62, As 2.62", "guest's_Bader_charge_e": 1.23, "cell's_moment_μB": 3.0, "guest's_Hirshfeld_moment_μB": 2.45, "highest_filled_level": {"over_the_film's_valence_edge_eV": 0.49, "share_on_the_guest": 0.52}, "film's_strain_energy_eV": 2.23, "atoms_within_3.6_Å_of_the_guest_xyz": "Se -1.38 -2.08 0.01; Se 1.93 -1.60 -0.21; Se -1.43 0.65 -2.00; Se 0.30 0.41 2.57; As 0.61 2.55 -0.15; Se 2.88 1.71 -0.26"}, "hops": [{"top_eV": 1.37, "neighbours_at_the_top_Å": "Se 2.47, Se 2.53, Se 2.62, Se 2.69, Se 3.12", "next_site_eV": 0.81, "neighbours_there_Å": "Se 2.56, Se 2.59, Se 2.64, Se 2.70, Se 2.73, Se 2.75, As 3.22", "guest_moves_Å": 4.6, "film's_largest_move_Å": 1.3, "lesser_sites_passed": 4}, {"top_eV": 1.48, "neighbours_at_the_top_Å": "Se 2.50, Se 2.51, Se 2.54, Se 2.62, As 2.62", "next_site_eV": 0.41, "neighbours_there_Å": "Se 2.62, Se 2.63, Se 2.63, Se 2.66, Se 2.66, Se 2.67, As 3.10", "guest_moves_Å": 3.3, "film's_largest_move_Å": 0.9, "lesser_sites_passed": 5}, {"top_eV": 1.25, "neighbours_at_the_top_Å": "Se 2.51, Se 2.61, Se 2.62, Se 2.72, Se 2.95, Se 3.11", "next_site_eV": 0.58, "neighbours_there_Å": "Se 2.57, Se 2.59, Se 2.62, Se 2.74, Se 2.82, Se 2.85, As 3.24", "guest_moves_Å": 1.2, "film's_largest_move_Å": 1.6}, {"top_eV": 1.14, "top_is": "the highest point of a pull or a band, as no saddle converged", "neighbours_at_the_top_Å": "Se 2.51, Se 2.55, Se 2.56, Se 2.64, As 2.82, As 2.98", "next_site_eV": 0.23, "neighbours_there_Å": "Se 2.57, Se 2.58, As 2.62, Se 2.62, As 2.67, Se 2.70", "guest_moves_Å": 3.9, "film's_largest_move_Å": 2.0, "lesser_sites_passed": 2}, {"top_eV": 1.18, "neighbours_at_the_top_Å": "As 2.48, Se 2.57, Se 2.60, Se 2.61, Se 2.82, Se 2.90", "next_site_eV": 0.49, "neighbours_there_Å": "Se 2.58, Se 2.69, Se 2.71, Se 2.73, Se 2.75, Se 2.75, As 3.13", "guest_moves_Å": 2.3, "film's_largest_move_Å": 2.1, "lesser_sites_passed": 2}, {"top_eV": 1.06, "neighbours_at_the_top_Å": "Se 2.53, Se 2.63, Se 2.65, Se 2.76, Se 2.93", "next_site_eV": 0.69, "neighbours_there_Å": "Se 2.42, Se 2.51, Se 2.56, Se 2.66, Se 2.69", "guest_moves_Å": 2.2, "film's_largest_move_Å": 1.5, "lesser_sites_passed": 1}], "film's_bonds_changed_at_the_end": {"broken": {"As–Se": 7, "Se–Se": 1}, "made": {"As–Se": 8, "Se–Se": 1}}, "lasting_change_in_the_film_eV": 0.13}}}, "doubts": ["Some of these results are doubtful; see the notes after them."], "notes_on_the_results": {"doubts": ["At the lowest site in cell 1, the guest binds to or undoes a flaw of the cell's own (As with 4 bonds), which may hold some of the charge, and may be rarer in a real film.", "In cell 1 a clearly lower chain goes 9.5 Å, so the barrier depends much on the distance that is asked."]}, "run_times": ["further relaxations at one charge, in r²SCAN at the searches' cutoff, in our DFT code, 2 runs (106 atoms): 288 to 296 s each on one H100.", "a stretch of the search for hops, in r²SCAN at the searches' cutoff, in our DFT code, 3 runs (106 atoms): 982 to 3,041 s each on one H100.", "searches for saddles and their ends with a learned potential, and not DFT, 2 runs (106 atoms): 225 to 227 s each on one shared H100.", "saddles from proposed paths, in r²SCAN at the searches' cutoff, in our DFT code (106 atoms): 607 s on one H100.", "bands that could complete a lower chain, in r²SCAN at the searches' cutoff, in our DFT code, 2 runs (106 atoms): 173 to 183 s each on one H100.", "single points in r²SCAN, with the search for lower states, in our DFT code, 7 runs (105 to 106 atoms): 552 to 3,311 s each on 8 vCPUs (AMD EPYC, AMD EPYC 9755).", "single points in r²SCAN, then r²SCAN+rVV10, then PBEsol, with the search for lower states, in our DFT code, 5 runs (106 atoms): 827 to 1,283 s each on 8 vCPUs (AMD EPYC 9755).", "single points in HSE06, then DD-PBE0, with the search for lower states, in our DFT code, 5 runs (106 atoms): 51 to 88 s each on one H100.", "relaxations of the film with the guest taken out, in r²SCAN at the searches' cutoff, in our DFT code, 2 runs (105 atoms): 659 to 886 s each on 4 vCPUs (AMD EPYC 9755)."]}